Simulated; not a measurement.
{"formula": "Ca2FeIr4Si3", "space_group": "P-4m2", "property": "plasma frequency and Fermi velocity", "method": {"name": "r²SCAN", "program": "The DFT code and BoltzTraP2 26.3.1", "known_error": "In our tests on 28 metals, its plasma frequencies missed the measured ones by 13% in the median and were mostly too high, most of all in the magnets Fe and FeSn, at 1.7 and 2.6 times the measured."}, "notes": ["BoltzTraP2 interpolated the bands from 525 irreducible k-points. The sums over the Fermi surface are at 300 K, without spin–orbit coupling. The plasma frequency is Drude's, unscreened. All electrons are taken to have one mean free path λ, which isn't calculated. Correlations that make electrons heavier are left out.", "These are the figures of the magnetic order that is given, and can change much with that order.", "The remaining notes are on the crystal's structure and ground state.", "r²SCAN can give a metal moments that are too large, or that the real one lacks, and can choose the wrong order."], "values": {"plasma_frequency_eV": 2.17, "rms_fermi_velocity_1e5_m_per_s": 3.08, "resistivity_times_mean_free_path_1e-16_ohm_m2": 36.2, "lowest_plasma_frequency_eV": 1.94, "highest_plasma_frequency_eV": 2.27, "resistivity_times_mean_free_path_along_best_axis_1e-16_ohm_m2": 32.1, "resistivity_times_mean_free_path_along_worst_axis_1e-16_ohm_m2": 48.8}, "structure": {"cell": {"a": 4.115, "c": 9.905}, "sites": [["Ca", "2g", 0, 0.5, 0.2516], ["Fe", "1a", 0, 0, 0], ["Ir", "1c", 0.5, 0.5, 0.5], ["Ir", "1d", 0, 0, 0.5], ["Ir", "2g", 0, 0.5, 0.8688], ["Si", "1b", 0.5, 0.5, 0], ["Si", "2g", 0, 0.5, 0.6265]], "relaxed_in": "r²SCAN", "starting_structure": "a calculated one from the Alexandria database"}, "ground_state": {"method": "r²SCAN", "program": "dft", "energy_above_hull_meV_per_atom": 0, "magnetic_order": "antiferromagnetic"}, "notes_on_the_results": {"notes": ["The plasma frequency is 2.27 eV in the ab plane and 1.94 along c, with a root mean square of 2.17. On their own k-mesh, these sums have 0.32 states per eV and atom at the Fermi level.", "The resistivity times λ is 32.1 × 10⁻¹⁶ Ω m² in the ab plane and 48.8 along c, with a harmonic mean of 36.2."]}, "run_times": {"this_property": ["r²SCAN single point with band energies, 8 runs (20 atoms, 288 k-points, spin-polarised): from 43 s (bands at 30 k-points) to 3.1 min (bands at 320 k-points) on 16 vCPUs (AMD EPYC), summing to 17 min.", "BoltzTraP2, band interpolation and Boltzmann transport, 4 runs (20 atoms): from 2 s (12 bands, 30 irreducible k-points) to 5 s (14 bands, 525 irreducible k-points) on 4 vCPUs (AMD EPYC), summing to 13 s.", "Together these used 4.5 vCPU-hours."]}}